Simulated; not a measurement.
{"formula": "Ce6Si4S17", "space_group": "P-1", "property": "the gap and the moments in a hybrid functional", "method": {"name": "a repeat of a hybrid functional, starting from the crystal as relaxed in r²SCAN", "program": "Our DFT code for the ground state", "settings": {"hybrid": "HSE06"}, "the_first_calculation_was_run_in": "HSE06", "as_run": ["HSE06 couldn't be repeated in VASP. VASP can't start from the orbitals that this state needs."], "the_first_calculation_in_general": "Bands and any moments are made self-consistent in the hybrid from the ground state's magnetic order, with atoms held and without spin–orbit coupling. The less a crystal screens, the more exact exchange it needs. In our tests against 125 nonmagnetic solids' measured gaps, HSE06 was mostly nearer where PBE0 gave under 5 eV, which averaged 0.5 too wide. PBE0 was nearer above. Beyond 6.5 eV both fell short. Our DFT code gives the levels and the moments, and our own scripts find the band edges among them."}, "structure": {"cell": {"a": 9.004, "b": 10.058, "c": 14.372, "alpha": 82.14, "beta": 86.82, "gamma": 89.3}, "sites": [["Ce", "2i", 0.0209, 0.2692, 0.4591], ["Ce", "2i", 0.0826, 0.5804, 0.1668], ["Ce", "2i", 0.1057, 0.8827, 0.8176], ["Ce", "2i", 0.3311, 0.9124, 0.342], ["Ce", "2i", 0.3686, 0.5671, 0.6759], ["Ce", "2i", 0.4472, 0.2376, 0.0009], ["Si", "2i", 0.231, 0.9384, 0.0985], ["Si", "2i", 0.2488, -0.0021, 0.5842], ["Si", "2i", 0.2513, 0.5589, 0.9241], ["Si", "2i", 0.2741, 0.5586, 0.3938], ["S", "2i", 0.0101, 0.8737, 0.1141], ["S", "2i", 0.0152, 0.9934, 0.6232], ["S", "2i", 0.0424, 0.6474, 0.9524], ["S", "2i", 0.0696, 0.6445, 0.7219], ["S", "2i", 0.1063, 0.7003, 0.3456], ["S", "2i", 0.1861, 0.4819, 0.5314], ["S", "2i", 0.2482, 0.1133, 0.1667], ["S", "2i", 0.2568, 0.3858, 0.8521], ["S", "2i", 0.2945, 0.8072, 0.5408], ["S", "2i", 0.2983, 0.4112, 0.3039], ["S", "2i", 0.3084, 0.1316, 0.4632], ["S", "2i", 0.3212, 0.9814, 0.9572], ["S", "2i", 0.3395, 0.4999, 0.0569], ["S", "2i", 0.3557, 0.0256, 0.7061], ["S", "2i", 0.3666, 0.7839, 0.1657], ["S", "2i", 0.3833, 0.7097, 0.8402], ["S", "2i", 0.4809, 0.6539, 0.3943]], "relaxed_in": "r²SCAN", "starting_structure": "a measured one from the Crystallography Open Database"}, "values": {}, "notes_on_the_results": {"notes": ["HSE06 couldn't be repeated in VASP. VASP can't start from the orbitals that this state needs."]}}